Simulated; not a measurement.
{"formula": "Fr2NiO2", "space_group": "I4/mmm", "property": "magnetic ground state among collinear orders", "method": {"name": "r²SCAN+U+rVV10 (U = 2.4 eV on Ni)", "program": "dft", "known_error": "On oxides and halides with a U in our tests, it told rightly whether a magnet has a net moment or is an antiferromagnet in 158 of 184, missed measured ordered moments by 0.3 μB on average, and gave an order to 10 of 11 that really have none."}, "notes": ["The moments are spins alone, and a site's is that within a sphere whose radius is about 0.4 of its atom's shortest bond.", "The values with spin–orbit coupling rest on a further run, with no atom moved and the spins started along c. All the others leave it out.", "Nearly all the compounds of Fr from which the hull is built are copies of like elements' compounds, so a missing competing phase is likelier than usual.", "In our tests on oxides, the gap in r²SCAN with a U missed measured ones by 0.5 eV on average, and was about as often too wide as too narrow."], "caution": "Some of these results are doubtful; see the notes after them.", "structure": {"cell": {"a": 4.432, "c": 13.763}, "sites": [["Fr", "4e", 0, 0, 0.3482], ["Ni", "2a", 0, 0, 0], ["O", "4e", 0, 0, 0.123]], "relaxed_in": "r²SCAN+U+rVV10 (U = 2.4 eV on Ni)", "starting_structure": "a guess, made by putting other elements into another crystal's structure, with its cell estimated from like compounds, by learned potentials and a fit to DFT's volumes"}, "values": {"magnetic_order": "antiferromagnetic", "kind_of_order_is_decided_in_this_method": true, "net_moment_μB_per_formula_unit": 0.0, "site_moments_μB": {"Ni": [1.34, -1.34], "O": [0.27, -0.27]}, "with_spin_orbit": {"sizes_of_spin_moments_μB": {"Ni": 1.33, "O": 0.27}}, "without_it_on_the_same_k_points": {"sizes_of_spin_moments_μB": {"Ni": 1.34, "O": 0.27}}, "list_of_orders": [{"order": "the ground state's order (spins opposed in half of the Ni–Ni pairs at 4.43 Å and half at 7.56 Å)", "energy_meV_per_magnetic_atom": -4.5}, {"order": "spins opposed in all of the Ni–Ni pairs at 4.43 Å and half at 7.56 Å", "energy_meV_per_magnetic_atom": -1.9}, {"order": "parallel spins", "energy_meV_per_magnetic_atom": 0}, {"order": "spins opposed in none of the Ni–Ni pairs at 4.43 Å and all at 7.56 Å", "energy_meV_per_magnetic_atom": 0.0}]}, "ground_state": {"method": "r²SCAN+U+rVV10", "program": "dft", "energy_above_hull_meV_per_atom": 0}, "notes_on_the_results": {"notes": ["By their coarse meshes of k-points, the list's energies can be several meV off.", "Spins are opposed in half of the Ni–Ni pairs at 4.43 Å and in all at 6.27 Å. The spins form alternating (101) layers, 4.2 Å apart.", "This is the lowest state found from five collinear starts. The list's distances and energies, per Ni, are from rougher runs with fewer k-points, on the structure relaxed from parallel spins. With the full k-points, and relaxed only where that promised a gain, this state lies 4.6 meV per Ni below parallel spins. Relaxing this order promised next to no gain, so its structure is the one to which the parallel start relaxed. The list leaves out the state without moments, which lies at +1528."]}}